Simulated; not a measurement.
{"formula": "Na2Y3(TeO3)4Cl3", "space_group": "C2/c", "property": "elastic stiffness", "method": {"name": "r²SCAN, from the stresses under strains of about 1% with the atoms relaxed, at 0 K", "program": "dft", "known_error": "In our tests of r²SCAN on semiconductors and insulators without moments, the bulk modulus was typically 6% from the measured one (167 crystals), and the shear modulus 4%, mostly too high (57)."}, "notes": ["The constants are the independent ones, in Voigt's notation, with x along a and y in the plane of a and b.", "The first three moduli are a polycrystal's, as Hill's means of Reuss's and Voigt's bounds, and they give the sound speeds and the Debye temperature. The hydrostatic bulk modulus is a single crystal's, in the limit of zero pressure. The minimum conductivity is Cahill's estimate of what vibrations alone would carry in the same solid fully disordered, at high temperature, and isn't the crystal's.", "An elastically stable crystal can still have unstable vibrations.", "The values leave out spin–orbit coupling.", "The remaining notes are on the crystal's structure and ground state.", "The gap in r²SCAN is typically 20 to 30% too narrow, by our tests."], "values": {"bulk_modulus_GPa": 50.9, "shear_modulus_GPa": 26.1, "young_modulus_GPa": 66.9, "poisson_ratio": 0.28, "elastically_stable": true, "elastic_constants_GPa": {"C11": 78.0, "C12": 30.8, "C13": 46.9, "C22": 121, "C23": 29.7, "C33": 70.8, "C44": 26.5, "C55": 37.3, "C66": 25.8, "C15": -17.1, "C25": -4.4, "C35": -15.3, "C46": -7.3}, "density_g_per_cm3": 4.71, "hydrostatic_bulk_modulus_GPa": 48.1, "bulk_modulus_bounds_GPa": [48.1, 53.8], "shear_modulus_bounds_GPa": [23.5, 28.7], "universal_anisotropy_index": 1.2, "bulk_over_shear_modulus": 1.95, "young_moduli_along_x_y_z_GPa": [44.3, 105, 40.6], "linear_compressibilities_along_x_y_z_per_TPa": [7.26, 4.48, 9.08], "longitudinal_sound_speed_km_per_s": 4.27, "transverse_sound_speed_km_per_s": 2.35, "mean_sound_speed_km_per_s": 2.62, "debye_temperature_K": 307, "minimum_lattice_thermal_conductivity_W_per_m_K": 0.77}, "structure": {"cell": {"a": 23.866, "b": 5.535, "c": 16.63, "beta": 133.95}, "sites": [["Na", "8f", 0.1648, 0.2126, 0.0682], ["Y", "4e", 0, 0.7508, 0.25], ["Y", "8f", 0.001, 0.2505, 0.0852], ["Te", "8f", 0.133, 0.2022, 0.6972], ["Te", "8f", 0.1355, 0.3027, 0.404], ["Cl", "4c", 0.25, 0.25, 0], ["Cl", "8f", 0.2484, 0.2449, 0.6672], ["O", "8f", 0.067, 0.0778, 0.7117], ["O", "8f", 0.0689, 0.4448, 0.5909], ["O", "8f", 0.0708, 0.4263, 0.2574], ["O", "8f", 0.074, 0.0517, 0.3864], ["O", "8f", 0.0847, 0.0174, 0.0769], ["O", "8f", 0.0864, 0.4815, 0.9274]], "relaxed_in": "r²SCAN", "starting_structure": "a calculated one from the Materials Project"}, "ground_state": {"method": "r²SCAN", "program": "dft", "energy_above_hull_meV_per_atom": 0, "magnetic_order": "none"}, "run_times": {"this_property": ["r²SCAN relaxation in a fixed cell for the elastic constants, 9 runs (48 atoms, 24 k-points): from 32 s to 1.8 min (both of those: 6 steps) on 16 vCPUs, summing to 10 min."]}}